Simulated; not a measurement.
{"formula": "TaPdGa", "space_group": "I4mm", "property": "electric field gradients and quadrupole couplings", "method": {"name": "r²SCAN", "program": "our DFT code", "known_error": "In our tests on 74 crystals, 83 quadrupole couplings of various elements lay typically 10% from the measured ones, and within 25% four times in five, though small ones can be far off."}, "notes": ["The gradients are for atoms at rest. Vzz is the tensor's principal value of largest size. A coupling is the size of eQVzz/h, for the isotope's tabulated quadrupole moment Q (Stone, IAEA, INDC(NDS)-0833, 2021).", "Spin–orbit coupling is left out, which can move the gradients at and beside Ta. In our tests it moved some heavy elements' by next to nothing, and Bi's in Bi₂Se₃ by over half.", "The gradient at Pd is what is left of large parts that cancel. In our repeats of gradients over 0.3 × 10²¹ V/m² that passed our other checks, our DFT code's and VASP's sizes differed by over a quarter at 3 of 36 sites of Pd and 12 of 55 of Pt."], "caution": "Some of these results are doubtful; see the notes after them.", "structure": {"cell": {"a": 2.9, "c": 11.016}, "sites": [["Ta", "2a", 0, 0, 0], ["Pd", "2a", 0, 0, 0.3185], ["Ga", "2a", 0, 0, 0.6699]], "relaxed_in": "r²SCAN", "starting_structure": "a calculated one from the Alexandria database"}, "values": {"sites": {"Ta": {"Vzz_1e21_V_per_m2": 12.0, "asymmetry": 0.0, "isotope": "181Ta", "quadrupole_coupling_size_MHz": 923, "highest_NQR_line_MHz": 198}, "Pd": {"Vzz_1e21_V_per_m2": -0.66, "asymmetry": 0.0, "isotope": "105Pd", "quadrupole_coupling_size_MHz": 10.5, "highest_NQR_line_MHz": 3.14}, "Ga": {"Vzz_1e21_V_per_m2": -3.88, "asymmetry": 0.0, "Vzz_axis": "along c", "isotope": "69Ga", "quadrupole_coupling_size_MHz": 16.0, "highest_NQR_line_MHz": 8.02}}}, "ground_state": {"method": "r²SCAN", "program": "our DFT code", "energy_above_hull_meV_per_atom": 74, "magnetic_order": "none"}, "notes_on_the_results": {"notes": ["By Löwdin's projections, Ga's p orbital along the axis of Vzz holds 0.89 electrons, and the two across it 0.75 each on average. These counts move charge from anions to cations, so they compare only between sites with like neighbours, and to about 0.03 electron. In our tests an imbalance of under 0.2 electron followed the gradient poorly.", "At Ta and Pd, a coarser mesh of k-points may change the gradient by up to a quarter, or by 0.04 × 10²¹ V/m² where it is small."]}, "run_times": {"this_property": ["Our DFT code, r²SCAN single point with electric field gradients (3 atoms, 21,952 k-points): 24 s on 16 vCPUs (AMD EPYC).", "Our DFT code, r²SCAN single point with electric field gradients (3 atoms, 9,000 k-points): 29 s on 4 vCPUs (AMD EPYC).", "Our DFT code, r²SCAN single point (3 atoms, 4,608 k-points): 26 s on 4 vCPUs (AMD EPYC).", "Together these used 10 vCPU-minutes."]}}